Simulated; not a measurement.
{"formula": "C8H8Cl2CuNO2", "space_group": "P-1", "property": "band gap", "method": {"name": "HSE06, without phonons or spin–orbit coupling, but for the values that name the coupling", "program": "dft", "known_error": ""}, "notes": ["HSE06's band edges were sought on its k-mesh, at points where the ground state's bands lie at or near their edges, and where its own levels pointed to a narrower gap. So a place that symmetry doesn't fix is usually taken from those bands, and is only rough.", "Coordinates of k are in the reciprocal axes of the conventional cell.", "The remaining notes are on the crystal's structure and ground state.", "r²SCAN binds monovalent Cu in halides too weakly against divalent Cu and the metal, by 0.3 to 0.5 eV for each Cu atom in our tests against measurement. So it makes the real CuCl, CuBr and CuI unstable, and halides with less Cu too stable."], "values": {"band_gap_eV": 2.88, "gap_type": "direct", "valence_top_at": "near k = (0, 0.34, −0.07)", "conduction_bottom_at": "near k = (0, 0.34, −0.07)", "least_direct_gap_eV": 2.88, "band_gap_with_spin_orbit_eV": 2.87}, "structure": {"cell": {"a": 7.126, "b": 8.702, "c": 8.615, "alpha": 77.58, "beta": 73.32, "gamma": 70.23}, "sites": [["N", "2i", 0.0536, 0.306, 0.3152], ["H", "2i", 0.0152, 0.043, 0.8401], ["H", "2i", 0.0805, 0.4013, 0.35], ["H", "2i", 0.1596, 0.3982, 0.7491], ["H", "2i", 0.2106, 0.7528, 0.918], ["H", "2i", 0.224, 0.8976, 0.3419], ["H", "2i", 0.2654, 0.1377, 0.4349], ["H", "2i", 0.3416, 0.482, 0.995], ["H", "2i", 0.4378, 0.9436, 0.9242], ["Cu", "2i", 0.5017, 0.5351, 0.3117], ["C", "2i", 0.005, 0.0576, 0.2025], ["C", "2i", 0.081, 0.654, 0.781], ["C", "2i", 0.1038, 0.7813, 0.8413], ["C", "2i", 0.1389, 0.0226, 0.3045], ["C", "2i", 0.1619, 0.1512, 0.3589], ["C", "2i", 0.1973, 0.4817, 0.8041], ["C", "2i", 0.3245, 0.4118, 0.9126], ["C", "2i", 0.3987, 0.2313, 0.9487], ["O", "2i", 0.3548, 0.1364, 0.8868], ["O", "2i", 0.4844, 0.8186, 0.9453], ["Cl", "2i", 0.1805, 0.6259, 0.2806], ["Cl", "2i", 0.494, 0.7049, 0.5123]], "relaxed_in": "r²SCAN+rVV10", "starting_structure": "a measured one from the Crystallography Open Database"}, "ground_state": {"method": "r²SCAN+rVV10", "program": "dft", "energy_above_hull_meV_per_atom": 184, "band_gap_eV": 1.7, "magnetic_order": "none"}, "notes_on_the_results": {"notes": ["The valence bands are as high at the zone-boundary point k = (0, 0.5, 0), to within 0.01 eV.", "The conduction bands are as low at the zone-boundary point k = (0, 0, 0.5), to within 0.01 eV.", "The gap with spin–orbit coupling is HSE06's, less the 0.01 eV that the coupling takes from the gap in r²SCAN on this structure."]}, "run_times": {"this_property": ["HSE06 single point with band energies (44 atoms, 36 k-points, bands at 8 k-points): 37 s on 32 vCPUs (AMD EPYC).", "r²SCAN single point, 2 runs (44 atoms): 12 s (36 k-points) and 18 s (96 k-points) on 16 vCPUs (AMD EPYC).", "r²SCAN single point with band energies, 3 runs (44 atoms, 36 k-points): from 11 s (bands at 15 k-points) to 19 s (bands at 91 k-points) on 16 vCPUs (AMD EPYC), summing to 43 s.", "r²SCAN+SOC single point with band energies (44 atoms, 36 k-points, with a search for the band edges over many further k-points): 26 s on 16 vCPUs (AMD EPYC).", "Together these used 46 vCPU-minutes.", "Of these, the runs added for a study of the band edges with spin–orbit coupling (methods run: r²SCAN, r²SCAN+SOC) used 26 vCPU-minutes.", "A calculation may also rest on runs that weren't added for it."]}}